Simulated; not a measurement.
{"formula": "SiO2", "space_group": "P2_1/c", "property": "effective masses", "method": {"name": "r²SCAN without spin–orbit coupling or phonons, as the bare bands' conductivity masses, averaged over each edge's carriers at 300 K", "program": "The DFT code and BoltzTraP2 26.3.1"}, "notes": ["A carrier's mass is the harmonic mean over directions.", "The distance to the next band is the least at one k-point, among the states within 0.1 eV of the edge.", "The remaining notes are on the crystal's structure and ground state.", "The gap in r²SCAN is typically 20 to 30% too narrow, by our tests."], "caution": "Some of these results are doubtful; see the notes after them.", "values": {"electron_mass_mₑ": 0.54, "electron_masses_by_direction_mₑ": {"at 9° from the normal to the bc plane": 0.54, "along b": 0.54, "at 9° from c": 0.55}, "electron_density_of_states_mass_mₑ": 0.54, "effective_density_of_conduction_states_at_300_K_per_cm3": 9.9e+18, "conduction_bottom_at": "Γ", "distance_to_the_next_conduction_band_eV": 2.21, "hole_mass_mₑ": 3.7, "hole_masses_by_direction_mₑ": {"along b": 3.2, "at 2° from the normal to the bc plane": 3.3, "at 2° from c": 5.2}, "hole_density_of_states_mass_mₑ": 3.4, "effective_density_of_valence_states_at_300_K_per_cm3": 1.6e+20, "valence_top_at": "Γ", "distance_to_the_next_valence_band_eV": 0.0}, "measured": ["Measured on SiO2 (amorphous): electron mass 0.5 m_e (film, tunnelling effective mass, thermally grown thin oxide, Fowler-Nordheim tunnelling)."], "structure": {"cell": {"a": 8.53, "b": 4.936, "c": 9.801, "beta": 124.07}, "sites": [["Si", "4e", 0.1242, 0.1057, 0.2881], ["Si", "4e", 0.3739, 0.241, 0.6633], ["O", "4e", 0.0569, 0.7057, 0.7676], ["O", "4e", 0.1995, 0.1602, 0.172], ["O", "4e", 0.2951, 0.1618, 0.4761], ["O", "4e", 0.4732, 0.5193, 0.2806]], "relaxed_in": "r²SCAN", "starting_structure": "a calculated one from the Materials Project"}, "ground_state": {"method": "r²SCAN", "program": "dft", "energy_above_hull_meV_per_atom": 8, "magnetic_order": "none"}, "notes_on_the_results": {"notes": ["The remaining notes are on the crystal's structure and ground state.", "The crystal lies 8 meV per atom above another structure of this formula, a measured one (COD 9005017) in space group P3_221."], "on_the_method": {"known_error": "We have no test on bands as narrow as its holes', whose masses depend strongly on the functional, and whose real carriers often hop as small polarons, while in our tests the electrons' masses of 12 semiconductors were 8% off HSE06's."}}, "run_times": {"this_property": ["r²SCAN single point with band energies, 5 runs (24 atoms, 32 k-points): from 9 s (bands at 46 k-points) to 32 s (bands at 320 k-points) on 16 vCPUs (AMD EPYC), summing to 1.7 min.", "BoltzTraP2, band interpolation and Boltzmann transport (24 atoms, 7 bands, 455 irreducible k-points): 7 s on 4 vCPUs (Intel Xeon).", "Together these used 28 vCPU-minutes."]}}